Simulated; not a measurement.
{"formula": "Sr3AlSb3", "space_group": "Cmce", "property": "vacancy", "of": {"defect": "Sr vacancy", "site": ["Sr", "8f", 0, 0.1888, 0.1466], "charge": 0}, "method": {"name": "r²SCAN+rVV10 supercell, relaxed in a fixed cell", "program": "dft", "known_error": "In 25 pure metals the vacancy's energy was 0.3 eV from the measured one on average and up to 1.1 eV off, and five vacancies other than O's in compounds with a gap were 0.2 to 1.1 eV too low; no alloy or metallic compound was checked, and of magnetic compounds only two oxides, whose O vacancies were 0.3 and 0.9 eV too high."}, "notes": ["It is in a supercell of 84 atoms that repeats every 13.5 Å.", "In the compound the chemical potential of Sr is at most its element's, and wherever it is lower, the vacancy costs less by as much.", "This functional tends to spread holes that may really be localised, with a distortion and a deep level, and no starting structure was made to localise a single one.", "Only the neutral defect was calculated, though in a crystal with a gap a charged one may cost less.", "An element's sites are numbered in the order in which the structure lists them.", "The values leave out spin–orbit coupling.", "The remaining notes are on the crystal's structure and ground state.", "Without spin–orbit coupling, a narrow gap in r²SCAN+rVV10 of a compound of Sb, Te, Hg or Tl can be too wide as well as too narrow.", "With spin–orbit coupling a gap in r²SCAN+rVV10 is usually too narrow, so it needn't be nearer the real one than the gap without."], "caution": "Some of these results are doubtful; see the notes after them.", "values": {"formation_energy_with_its_atom_put_in_its_element_eV": 4.23, "the_same_with_no_atom_moved_eV": 4.58, "element_as": "fcc Sr (space group Fm-3m, ferromagnetic in r²SCAN+rVV10, unlike the real metal; the moments lower that metal by about 8 meV per Sr atom)", "change_of_net_moment_muB": 0.0}, "structure": {"cell": {"a": 20.419, "b": 6.906, "c": 13.525}, "sites": [["Sr", "8f", 0, 0.1888, 0.1466], ["Sr", "16g", 0.1758, 0.1968, 0.8702], ["Al", "8d", 0.4138, 0, 0], ["Sb", "8f", 0, 0.2126, 0.3929], ["Sb", "16g", 0.1605, 0.2114, 0.6223]], "relaxed_in": "r²SCAN+rVV10", "starting_structure": "a calculated one from the Materials Project"}, "ground_state": {"method": "r²SCAN+rVV10", "program": "dft", "energy_above_hull_meV_per_atom": 0, "magnetic_order": "none"}, "notes_on_the_results": {"notes": ["Of the sites that DFT relaxed, the cheapest is Sr1.", "Relaxing moves the nearest atoms: 6 Sb by between 0.08 Å inwards and 0.13 Å outwards; 2 Al by 0.22 Å inwards.", "The crystal's gap in r²SCAN+rVV10 is 0.80 eV, and the vacancy leaves 2.0 holes in the valence band or near it. Electrons or holes crowd the band of so small a cell, and an estimate of that, 0.14 eV, has been taken off the energy. Even so, the vacancy's energy can lie 0.5 eV from a lone one's.", "A learned potential (PET-OMat) gave DFT its first guesses, and found no other low minimum by pushing the atoms around this vacancy. Eight further starting structures for DFT had a new bond between two of the vacancy's anions. Those gave no clearly lower form. Also relaxed: Sr2, 0.25 eV higher (its largest move is Al's 0.40 Å).", "The remaining notes are on the crystal's structure and ground state.", "The ground state's band edges weren't searched for again with spin–orbit coupling, so its gap with that may be too wide."]}, "run_times": {"this_property": ["The learned potential PET-OMat, relaxations of a supercell with a vacancy (83 atoms, 2 defect positions): 72 s on 16 vCPUs (AMD EPYC).", "r²SCAN+rVV10 relaxation in a fixed cell, 13 runs (4 k-points): from 40 s (84 atoms, 4 steps) to 2.2 min (83 atoms, 8 steps) on 16 vCPUs (AMD EPYC), summing to 19 min.", "r²SCAN+rVV10 single point, 25 runs (83 atoms): from 29 s (4 k-points) to 2.5 min (3×3×3 k-mesh) on 16 vCPUs (AMD EPYC), summing to 30 min.", "r²SCAN+rVV10 single point (28 atoms, 81 k-points): 3 s on one H100 GPU.", "Together these used 13 vCPU-hours and 3 s of an H100.", "Its runs, timed or not, include those on the perfect crystal, but not any shared ones behind its element's energy."]}}